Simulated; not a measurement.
{"formula": "Ni3RuAl4", "space_group": "P4/mmm", "property": "Mössbauer parameters", "of": {"nucleus": "99Ru"}, "method": {"name": "r²SCAN", "program": "dft", "known_error": "In our tests its isomer shifts missed 11 measured ones by 0.06 mm/s on average, of a range of 1.9."}, "notes": ["The parameters are for atoms at rest. Velocities are for the γ ray of 89.4 keV. The coupling is eQVzz, for the excited level's tabulated quadrupole moment Q of +231 mb (Stone, IAEA, INDC(NDS)-0833, 2021).", "The isomer shift is against Ru metal, from the density at the nucleus by a straight line that is fitted to the measured shifts of 11 sites. Four of those are complex ions, which we calculated in salts of our own choice. We haven't compared this nucleus's calculated couplings with measured ones."], "structure": {"cell": {"a": 2.959, "c": 11.138}, "sites": [["Ni", "1a", 0, 0, 0], ["Ni", "2g", 0, 0, 0.2422], ["Ru", "1b", 0, 0, 0.5], ["Al", "2h", 0.5, 0.5, 0.1228], ["Al", "2h", 0.5, 0.5, 0.3724]], "relaxed_in": "r²SCAN", "starting_structure": "a calculated one from the Alexandria database"}, "values": {"sites": {"Ru": {"isomer_shift_mm_per_s": -0.38, "quadrupole_coupling_mm_per_s": 0.45, "Vzz_1e21_V_per_m2": 5.76, "asymmetry": 0, "Vzz_axis": "along c"}}}, "ground_state": {"method": "r²SCAN", "program": "dft", "energy_above_hull_meV_per_atom": 32, "magnetic_order": "none"}, "notes_on_the_results": {"notes": ["By Löwdin's projections, Ru's d orbitals hold 7.71 electrons, and dxy + dx²−y² − (dxz + dyz)/2 − dz² is −0.03, with z along the axis of Vzz. These counts move charge from anions to cations, so they compare only between sites with like neighbours, and to about 0.03 electron. A positive imbalance makes Vzz more positive, but uneven p orbitals, which aren't counted, often outweigh it."]}, "run_times": {"this_property": ["r²SCAN single point with electric field gradients (8 atoms, 3,920 k-points): 13 s on 16 vCPUs (AMD EPYC).", "r²SCAN single point with electric field gradients (8 atoms, 1,800 k-points): 23 s on 4 vCPUs (AMD EPYC).", "r²SCAN single point (8 atoms, 864 k-points): 17 s on 4 vCPUs (AMD EPYC).", "Together these used 6.1 vCPU-minutes."]}}